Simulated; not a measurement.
{"formula": "LaCu9Ag2", "space_group": "R-3m", "property": "electric field gradients and quadrupole couplings", "method": {"name": "r²SCAN", "program": "dft", "known_error": "In our tests on 74 crystals, 83 quadrupole couplings of various elements lay typically 10% from the measured ones, and within 25% four times in five, though small ones can be far off."}, "notes": ["The gradients are for atoms at rest. Vzz is the tensor's principal value of largest size. A coupling is the size of eQVzz/h, for the isotope's tabulated quadrupole moment Q (Stone, IAEA, INDC(NDS)-0833, 2021). A site's number counts its element's sites in the structure's order."], "caution": "Some of these results are doubtful; see the notes after them.", "structure": {"cell": {"a": 5.014, "c": 23.823}, "sites": [["La", "3a", 0, 0, 0], ["Cu", "3b", 0, 0, 0.5], ["Cu", "6c", 0, 0, 0.3334], ["Cu", "18h", 0.1651, 0.8349, 0.2475], ["Ag", "6c", 0, 0, 0.1464]], "relaxed_in": "r²SCAN", "starting_structure": "a calculated one from the Alexandria database"}, "values": {"sites": {"La": {"Vzz_1e21_V_per_m2": 2.31, "asymmetry": 0.0, "isotope": "139La", "quadrupole_coupling_size_MHz": 11.5, "highest_NQR_line_MHz": 2.47}, "Cu1": {"Vzz_1e21_V_per_m2": -3.13, "asymmetry": 0.0, "Vzz_axis": "along c", "isotope": "63Cu", "quadrupole_coupling_size_MHz": 16.7, "highest_NQR_line_MHz": 8.33}, "Cu2": {"Vzz_1e21_V_per_m2": -6.38, "asymmetry": 0.0, "Vzz_axis": "along c", "isotope": "63Cu", "quadrupole_coupling_size_MHz": 33.9, "highest_NQR_line_MHz": 17.0}, "Cu3": {"Vzz_1e21_V_per_m2": -4.25, "asymmetry": 0.51, "Vzz_axis": "at 45° to its shortest bond (to Cu)", "isotope": "63Cu", "quadrupole_coupling_size_MHz": 22.6, "highest_NQR_line_MHz": 11.8}, "Ag": {"Vzz_1e21_V_per_m2": 1.03, "asymmetry": 0.0}}}, "ground_state": {"method": "r²SCAN", "program": "dft", "energy_above_hull_meV_per_atom": 30, "magnetic_order": "none"}, "notes_on_the_results": {"notes": ["By Löwdin's projections, Cu1's d orbitals hold 9.82 electrons, and dxy + dx²−y² − (dxz + dyz)/2 − dz² is +0.03, with z along the axis of Vzz; Cu2's d orbitals hold 9.74 electrons, and dxy + dx²−y² − (dxz + dyz)/2 − dz² is 0.00, with z along the axis of Vzz; Cu3's d orbitals hold 9.79 electrons, and dxy + dx²−y² − (dxz + dyz)/2 − dz² is +0.01, with z along the axis of Vzz. These counts move charge from anions to cations, so they compare only between sites with like neighbours, and to about 0.03 electron. A positive imbalance makes Vzz more positive, but uneven p orbitals, which aren't counted, often outweigh it.", "At La and Ag, a coarser mesh of k-points may change the gradient by up to a quarter, or by 0.04 × 10²¹ V/m² where it is small."]}, "run_times": {"this_property": ["r²SCAN single point with electric field gradients (12 atoms, 1,323 k-points): 17 s on 16 vCPUs (AMD EPYC).", "r²SCAN single point with electric field gradients (12 atoms, 500 k-points): 27 s on 4 vCPUs (AMD EPYC).", "r²SCAN single point (12 atoms, 500 k-points): 42 s on 4 vCPUs (AMD EPYC).", "Together these used 9.1 vCPU-minutes."]}}